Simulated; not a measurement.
{"step": "Zr(CH3)CpCl2* + H* → ZrCpCl2* + CH4*", "abbreviations": {"Cp": "cyclopentadienyl, C5H5"}, "face": "D0₂₃-ZrAl₃(110)", "about": "Part of a network of reactions for the thermal atomic layer deposition of ZrAl3 on itself. The slab was cut from the crystal at rev-vdW-DF2's lattice (a = 4.007, c = 17.296 Å), and is 8.6 Å thick, with its lowest 57% of atoms held and Al outermost. In rev-vdW-DF2 it had the lowest surface energy of 26 endings of 5 low-index faces that aren't polar, each in its smallest cell, at chemical potentials midway between those of the film's equilibria with its two neighbouring solids. In rev-vdW-DF2's tests of this slab with Cl, CO and an adatom, a finer k-mesh than the energies' moved an energy of adsorption by up to 0.03 eV (1.9%), a wider cell (where the site was the same) by 0.01 eV (0.7%), and more held layers by 0.05 eV (3.6%), where the percentages are of those energies' mean size. The film is taken to be this form of the crystal, though it may grow in another, or be amorphous.", "method": "Plane-wave PAW DFT in our DFT code. rev-vdW-DF2 made the structures and vibrations, from starts that learned potentials proposed, and r²SCAN+rVV10, optB88-vdW and RPBE are single points on those structures. optB88-vdW is close kin to rev-vdW-DF2, so their agreement shows little, and RPBE has no dispersion, so it binds large fragments too weakly. A star marks what is adsorbed. Each fragment is alone in its cell on a clean face, where a film that grows is crowded and rough. Energies are electronic, with no zero-point energy unless they say so. The slab is Al66Zr18, with its lowest 48 atoms held, in a cell of 1.47 nm² by 27.5 Å, with a dipole correction. Its k-mesh is 2×2 shifted for structures and 3×3 shifted for energies, which are extrapolated from a Gaussian smearing of 0.2 eV. Each energy had a search for lower electronic states. rev-vdW-DF2's also tested for a magnet, and the other methods have spin only where it found one. Wavenumbers are with the slab held still, so by the reduced mass the stretch of a bond to one of its atoms is too low, by up to about half where that atom is much the lighter. Reactants and products are each at their lowest found, and apart, from runs that aren't among those timed here. Atoms count as bonded within 1.22 times the sum of their covalent radii plus 0.1 Å, and hollows of different stacking aren't told apart.", "search": "The learned potential PET-MAD began 18 scans and 40 guesses with the bonds half made, and refined the lowest, which it also tried at 24 other places. Another learned potential climbed from 32 copies of the lowest tops. DFT tried 3 of the lowest paths, and a lower one may exist. Moves between sites and conformers are taken to be faster than the step. One calculator jumped between all these structures, which is the likely cause of any warning on its trajectory's energy.", "known_errors": ["Against 15 barriers of small molecules on Ru, Rh, Ir and NiAl, derived from measurements (three are those of functionals that match molecular beams, one of them RPBE), the mean absolute error was 0.41 eV (46% of the mean size) in rev-vdW-DF2, 0.50 (55%) in r²SCAN+rVV10, 0.35 (39%) in optB88-vdW and 0.16 (18%) in RPBE. On average rev-vdW-DF2 put the 7 from the gas 0.56 eV (77%) too low, the 5 splittings on the surface 0.29 eV (31%) too low and the 3 recombinations 0.28 eV (22%) too high. In rev-vdW-DF2, 29 differences between them of over 0.2 eV (0.87 on average) were 58% off, and 86% had the right sign. So rev-vdW-DF2 missed our pass mark (0.2 eV and 25%, with differences under 50% off and 85% right in sign). RPBE met it. Trends between faces are barely tested. No measured case had a halogen, a precursor or a large ligand, or was on Mo or a silicide.", "In all 26 whole reactions that were checked against tabulated enthalpies (of metal halides, carbonyls and RuO₄), all four methods put the way from the gaseous precursor to the film too far uphill, by a mean 1.6 to 1.9 eV a molecule (47% to 57% of the mean size). Their spread doesn't show this error, and how it's shared among the steps is unknown.", "A random 162 steps were searched again on PET-MAD alone, about three times as hard and from another seed. In rev-vdW-DF2 its top was over 0.1 eV lower (about 14% of a typical barrier) in 24, and that much higher in 11. Only 10 of the lower ones were converged saddles that lead to the products, and those were at most 0.5 eV lower.", "As a test of the program alone, VASP made r²SCAN+rVV10 single points on the same structures for 1099 steps of smaller fragments without spin. Its barriers differed from our DFT code's by a mean 0.004 eV (0.6% of their mean size), and by at most 0.03."], "outcome": "The top is a saddle that was converged on DFT's forces, with a negative curvature along its mode. DFT relaxations from its two sides gave the structures before and after it. Those could stop at 0.05 eV/Å, so either may be a shelf and no true minimum.", "top_above_the_reactants_eV": {"rev-vdW-DF2": 0.82, "r²SCAN+rVV10": 0.9, "optB88-vdW": 0.83, "RPBE": 0.75, "range": "0.15 eV, 18% of their mean size (0.08 eV without RPBE)"}, "reaction_energy_eV": {"rev-vdW-DF2": -0.61, "r²SCAN+rVV10": -0.58, "optB88-vdW": -0.59, "RPBE": -1.03, "range": "0.45 eV, 64% of their mean size (0.03 eV without RPBE)", "signs": "agree"}, "rates": {"about": "By transition-state theory, at kT/h over the highest in free energy of the top and the two sides, with no tunnelling, diffusion or count of equivalent paths. Where two fragments meet, a constant is per site, and is to be multiplied by both coverages. The adsorbate's atoms vibrate harmonically on a rigid slab, with imaginary modes and those under 50 cm⁻¹ raised to that, which understates the entropy of what is loosely bound.", "°C": [200, 300, 400], "forward": {"rev-vdW-DF2_zero_point_change_to_the_top_eV": 0.02, "rev-vdW-DF2_prefactor_over_the_top_at_300_°C_per_s": "8.0e+12", "log10_rate_constant_per_s": {"rev-vdW-DF2": [4.0, 5.6, 6.7], "r²SCAN+rVV10": [3.1, 4.8, 6.1], "optB88-vdW": [3.8, 5.4, 6.5], "RPBE": [4.7, 6.1, 7.1], "range": [1.6, 1.3, 1.0], "range_without_RPBE": [0.9, 0.8, 0.6]}}, "backward": {"rev-vdW-DF2_zero_point_change_to_the_top_eV": -0.08, "rev-vdW-DF2_prefactor_over_the_top_at_300_°C_per_s": "4.2e+09", "log10_rate_constant_per_s": {"rev-vdW-DF2": [-4.6, -2.2, -0.5], "r²SCAN+rVV10": [-5.1, -2.6, -0.8], "optB88-vdW": [-4.6, -2.2, -0.5], "RPBE": [-8.4, -5.3, -3.2], "range": [3.8, 3.1, 2.7], "range_without_RPBE": [0.5, 0.4, 0.3]}}}, "in_rev-vdW-DF2": {"apart": {"Zr(CH3)CpCl2*": "Zr to 4 Al and 1 Zr; C to 1 Al; Cl to 1 Al (×2)", "H*": "H to 2 Al", "ZrCpCl2*": "Zr to 5 Al; Cl to 1 Al (×2)", "CH4*": "no bond to the slab"}, "along_the_path": {"before": {"eV_against_the_top_on_the_structures_mesh": -0.38, "parting_Zr1–C2_Å": 2.31, "forming_C2–H18_Å": 2.29, "bonded": "Zr to 3 Al and 1 Zr; Cl to 1 Al (×2); H to 1 Al"}, "top": {"eV_against_the_top_on_the_structures_mesh": 0.0, "parting_Zr1–C2_Å": 2.51, "forming_C2–H18_Å": 1.49, "bonded": "Zr to 3 Al and 1 Zr; Cl to 1 Al (×2); H to 1 Al"}, "after": {"eV_against_the_top_on_the_structures_mesh": -1.18, "parting_Zr1–C2_Å": 5.27, "forming_C2–H18_Å": 1.1, "bonded": "Zr to 4 Al and 1 Zr; Cl to 1 Al (×2)"}}, "at_the_top": {"bonds_to_the_slab_Å": {"Zr1–Al(s)": [2.91, 3.24, 3.45], "Zr1–Zr(s)": [3.55], "Cl16–Al(s)": [2.29], "Cl17–Al(s)": [2.35], "H18–Al(s)": [1.92]}, "own_bonds_Å": {"Zr1–C2": 2.51, "Zr1–C6": 2.48, "Zr1–C8": 2.53, "C6–C8": 1.42, "Zr1–C10": 2.6, "C8–C10": 1.43, "Zr1–C12": 2.56, "C10–C12": 1.42, "Zr1–C14": 2.48, "C6–C14": 1.43, "C12–C14": 1.42, "Zr1–Cl16": 2.81, "Zr1–Cl17": 2.67, "Zr1–H18": 1.94}, "bader_charge_e": -1.16, "bader_charges_e": {"Zr1": 1.66, "C2": -0.28, "C6": -0.14, "C8": -0.14, "C10": -0.21, "C12": -0.12, "C14": -0.16, "Cl16": -0.82, "Cl17": -0.8}, "work_function_eV": {"clean": 4.21, "with_it": 3.96}, "d_band_centre_of_the_bonded_atoms_when_clean_eV": 1.24, "largest_move_of_a_slab_atom_Å": 0.18, "wavenumbers_cm-1": "899i 41 47 51 61 79 117 138 138 161 181 217 223 237 243 280 290 298 361 371 586 592 599 785 794 809 825 828 834 887 897 989 1001 1002 1041 1054 1115 1172 1240 1353 1363 1403 1414 1417 1420 1543 2914 2998 3013 3063 3131 3143 3155 3165", "structure_Å": "Zr1 0.00 0.00 2.04; C2 1.47 1.92 2.72; H3 1.89 1.37 3.58; H4 2.27 2.09 1.99; H5 1.09 2.89 3.08; C6 -0.75 0.92 4.21; H7 -0.05 1.50 4.80; C8 -1.68 1.43 3.27; H9 -1.83 2.48 3.01; C10 -2.46 0.34 2.79; H11 -3.38 0.43 2.20; C12 -1.99 -0.84 3.42; H13 -2.37 -1.85 3.24; C14 -0.93 -0.49 4.29; H15 -0.36 -1.18 4.91; Cl16 -0.05 -2.81 2.05; Cl17 2.51 -0.89 2.21; H18 0.36 1.88 1.73; Zr(s) -0.09 -0.41 -1.48; Al(s) -0.60 2.06 0.07; Al(s) -2.51 -0.01 -0.01; Al(s) 2.51 -0.93 -0.14; Al(s) 0.44 -3.00 -0.17"}}, "run_times": ["a search for a fragment's poses with the learned potential PET-MAD (101 atoms): 1,360 s on 16 vCPUs (Intel Xeon).", "a search for a step's saddles with the learned potential PET-MAD (102 atoms): 3,650 s on 16 vCPUs (Intel Xeon).", "rev-vdW-DF2 search for a saddle and its ends in our DFT code, with the learned potential PET-MAD choosing the steps, 2 runs (102 atoms): 1,398 to 1,832 s each on 16 vCPUs (Intel Xeon).", "rev-vdW-DF2 relaxation of a slab in our DFT code (84 atoms): 34 s on 16 vCPUs (Intel Xeon).", "rev-vdW-DF2 single point on a slab in our DFT code, with a search for lower electronic states, 3 runs (84 to 102 atoms): 20 to 728 s each on 16 vCPUs (AMD EPYC, Intel Xeon).", "r²SCAN+rVV10 single point on a slab in our DFT code, with a search for lower electronic states, 2 runs (84 to 102 atoms): 112 to 131 s each on 16 vCPUs (AMD EPYC).", "optB88-vdW single point on a slab in our DFT code, with a search for lower electronic states, 2 runs (84 to 102 atoms): 55 to 71 s each on 16 vCPUs (AMD EPYC).", "RPBE single point on a slab in our DFT code, with a search for lower electronic states, 2 runs (84 to 102 atoms): 29 to 30 s each on 16 vCPUs (AMD EPYC).", "searches for saddles and their ends with a learned potential, and not DFT (102 atoms): 38 s on one shared H100.", "rev-vdW-DF2 force constants of an adsorbate by finite differences in our DFT code, 3 runs (102 atoms): 426 to 1,544 s each on 16 vCPUs (AMD EPYC, Intel Xeon)."]}